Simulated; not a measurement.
{"material": "amorphous SiO₂/largely crystalline HfO₂ with an oxide layer of 50% Ge and 50% Lu, at 10.9×10¹⁴ cations/cm²", "family": "thinner and thicker dipole layers between amorphous silica and largely crystalline hafnia", "design": {"dopant": "Ge", "codopant": "Lu", "share": 50, "cations": 12}, "added_cations_1e14_per_cm2": {"Ge": 5.44, "Lu": 5.44}, "method": "Learned potentials made this structure. NEP89 quenched the two films, and PET-MAD relaxed them, and then, with every mass set to 25 u, melted the middle of the stack at 5000 K, held it at 3200 K for 4.5 ps, cooled it to 1400 K in 9 ps and then to 100 K, and relaxed it. r²SCAN at 500 eV (PAW, Γ point, dipole correction) then relaxed it for up to 12 steps, towards 0.12 eV/Å. Atoms tagged 0 stayed where the potentials put them, and those tagged 2 moved as one body. The undoped stacks' and crystalline oxides' values were calculated beforehand in the DFT code, with the same PAW files. A threshold shift is the vacuum step of a blank, which is the same stack with a layer of HfO₂, less this stack's. The blank's layer has as many cations as this one. What HSE06 adds to the blank is taken from a blank with eight. No cell was tested for whether bonds still join the silica to the hafnia.", "check_against_measurements": "At this dose the method failed its check. With La, Al and Y, mean shifts from the blank were 0.37 V off, where predicting no shift gives 0.29, though the three came out in the measured order. From the stack with no layer, which wasn't the check's zero, they were 0.20 V off. The measured values were interpolated or scaled from other doses, and the other elements and quantities are unchecked at this one. No measured shift was compared for Ge. No measured shift was compared for Lu.", "limits": "There is no silicon channel, gate metal or fixed charge, and the layer was put at the interface by hand. The potentials have no explicit long-range electrostatics. PET-MAD's energies favour large dipoles more than r²SCAN's do, so it probably exaggerates differences between layers. The slab's free faces can set its gap. The melt's height is fixed by an assumed volume for each oxide, which the added thickness mostly repeats.", "note": "This is one small glass. Its step scatters from glass to glass by 0.6 to 1.2 V, depending on the layer, so only the mean of many is a prediction. A state's shares are as the DFT code divides it among the atoms, and another division would give other shares.", "zero_of_the_shifts": "The blank only adds HfO₂ to HfO₂, which should shift nothing, yet its vacuum step lies 0.41 ± 0.05 V from that of the stack with no layer, for an unknown cause. So the zero of these shifts is unsure by about that much, and those from the blank were mostly more negative than the measured ones. This layer's mean shift is negative from the blank and positive from the stack with no layer, so the calculation doesn't show which way it moves a threshold.", "threshold_shift_of_all_cells_V": {"mean": -0.181, "standard_error": 0.082, "cells": 127, "mean_from_the_stack_with_no_layer": 0.219}, "r2SCAN": {"vacuum_step_hafnia_less_silica_eV": 0.626, "slab_gap_eV": 1.106, "highest_filled_state_shares": {"Si": 0.0, "O": 0.95, "Hf": 0.05, "Lu": 0.0, "Ge": 0.0}, "lowest_empty_state_shares": {"Si": 0.04, "O": 0.51, "Hf": 0.0, "Lu": 0.01, "Ge": 0.43}, "threshold_shift_V": -2.853, "largest_force_left_eV_per_angstrom": 0.122, "dopants": {"Ge": {"effective_coordination_number": 4.1, "oxygen_bond_angstrom": 1.78, "share_of_its_oxygens_on_Si": 0.26, "share_of_its_oxygens_on_Hf": 0.61}, "Lu": {"effective_coordination_number": 5.66, "oxygen_bond_angstrom": 2.228, "share_of_its_oxygens_on_Si": 0.39, "share_of_its_oxygens_on_Hf": 0.64}}, "Si_O_Si_bridges": 40, "oxygens_on_one_Si": 16, "O_O_bonds": 0}, "structure_from_the_learned_potentials": {"cell_angstrom": [10.5, 10.5, 31.0], "elements": "Si O O O O O O Si O Si O O Si O Si Si O O O O O O O Si O Si Si Si O Si O O Si O Si O O O Si Si O O O O O O Si Si O O O O O O Si Si O O O O O Si Si O O O O Si O Si O Si O Hf Hf O Hf Hf Hf O O Hf Hf O O Hf Hf O Hf O O O O O O O Hf O Hf Hf O O O Hf O O O O O O Hf O O Hf O O O Hf O O O Hf O O O Hf O Hf O O O O O O O Hf Hf O Hf Hf O O O O O O O Lu Lu Lu O Ge Ge O Ge Lu Ge O Lu O O O O O Ge O O O O O Lu O O Ge O O O", "tags": "000101010101000101100110101010011100000101101001111000110010110010111110122221212221221211212122211112212211221111111222222112211121212112212111111111111111111111111111111111111", "positions_angstrom": [[4.192, 7.309, 6.572], [10.113, 2.678, 7.248], [5.676, 0.878, 5.45], [5.819, 3.058, 11.871], [7.445, 2.252, 6.956], [2.308, 5.109, 19.334], [2.158, 2.069, 6.727], [3.937, 7.548, 11.35], [2.629, 6.923, 6.345], [0.049, 2.52, 12.211], [1.363, 6.406, 8.673], [3.742, 7.418, 12.907], [7.486, 5.762, 8.907], [6.693, 7.176, 8.793], [5.198, 10.013, 6.269], [7.847, 0.441, 9.94], [8.448, 8.192, 6.706], [7.673, 5.144, 10.415], [4.385, 0.446, 15.119], [10.499, 6.681, 6.305], [5.989, 3.708, 5.582], [3.722, 2.424, 10.746], [2.539, 8.008, 10.596], [3.377, 1.341, 7.522], [5.726, 6.987, 17.639], [1.363, 6.176, 7.045], [0.419, 5.461, 12.568], [5.959, 2.256, 6.332], [8.7, 0.042, 11.302], [1.162, 3.162, 7.408], [6.44, 9.789, 7.29], [7.15, 4.659, 13.1], [1.276, 7.153, 10.109], [0.011, 8.293, 10.223], [8.837, 1.728, 7.553], [5.156, 6.067, 6.213], [8.263, 9.516, 9.109], [6.666, 4.734, 7.952], [5.213, 7.354, 9.41], [8.25, 4.589, 11.855], [4.788, 8.552, 5.666], [4.808, 0.751, 12.46], [4.51, 6.241, 10.419], [4.737, 2.256, 7.432], [6.326, 0.976, 10.297], [1.644, 3.34, 8.964], [6.424, 5.077, 6.358], [5.137, 1.744, 11.223], [6.42, 2.311, 14.317], [6.852, 9.898, 13.849], [9.049, 3.155, 11.732], [8.926, 6.031, 8.223], [8.643, 1.626, 9.16], [3.774, 10.405, 6.938], [3.64, 4.306, 15.503], [3.261, 9.966, 15.751], [4.245, 7.67, 8.17], [7.83, 5.786, 5.858], [5.1, 8.508, 10.609], [1.404, 4.589, 6.722], [0.779, 3.897, 12.687], [5.642, 8.058, 16.41], [8.938, 6.659, 6.713], [8.978, 0.225, 6.941], [9.3, 5.724, 12.409], [2.813, 1.052, 9.02], [1.053, 5.999, 11.193], [2.27, 2.224, 10.001], [1.024, 1.914, 11.0], [5.916, 3.627, 13.384], [2.017, 9.498, 14.839], [8.029, 9.513, 7.498], [5.966, 10.105, 20.03], [9.621, 1.509, 25.123], [4.373, 9.343, 24.022], [0.874, 7.904, 25.547], [6.122, 1.508, 25.124], [8.752, 2.437, 19.782], [9.621, 6.759, 25.122], [5.178, 4.662, 18.858], [2.623, 8.226, 23.73], [7.871, 9.346, 24.025], [2.622, 6.755, 25.119], [7.47, 4.061, 19.453], [0.869, 5.463, 25.489], [0.872, 4.092, 24.021], [9.657, 5.423, 21.469], [7.867, 5.465, 25.496], [1.123, 0.363, 18.583], [4.285, 8.945, 21.858], [7.873, 2.658, 25.549], [0.731, 9.424, 21.818], [6.122, 2.978, 23.734], [4.522, 6.297, 20.721], [7.873, 7.907, 25.55], [4.371, 7.904, 25.548], [7.87, 4.095, 24.023], [2.318, 3.042, 20.693], [5.509, 8.123, 20.534], [7.244, 5.691, 18.2], [7.659, 9.537, 21.797], [2.622, 2.976, 23.728], [4.37, 2.654, 25.548], [2.383, 8.82, 20.898], [7.867, 0.216, 25.498], [9.61, 0.256, 23.538], [10.154, 3.871, 20.016], [4.026, 8.392, 19.194], [0.874, 2.654, 25.547], [2.617, 0.251, 23.537], [2.758, 5.155, 21.409], [6.914, 6.593, 20.106], [4.72, 1.35, 21.758], [0.498, 5.014, 15.815], [4.125, 3.266, 16.63], [2.811, 0.314, 19.946], [7.917, 4.489, 21.895], [0.872, 9.342, 24.021], [9.621, 8.23, 23.734], [6.117, 0.255, 23.538], [0.869, 0.213, 25.491], [4.372, 4.093, 24.021], [2.618, 5.501, 23.536], [7.452, 1.728, 21.09], [8.595, 0.954, 15.463], [6.122, 6.756, 25.123], [6.116, 5.504, 23.536], [6.102, 4.859, 20.949], [9.993, 0.727, 19.861], [2.024, 6.982, 21.137], [4.372, 0.213, 25.493], [8.77, 9.031, 18.824], [6.123, 8.229, 23.734], [4.567, 2.11, 19.111], [9.61, 5.505, 23.537], [8.044, 2.769, 16.01], [9.465, 9.231, 20.748], [9.622, 2.98, 23.734], [2.622, 1.506, 25.121], [10.157, 8.06, 17.531], [4.372, 5.462, 25.492], [4.475, 4.084, 21.875], [8.735, 2.12, 17.826], [0.879, 4.633, 22.006], [0.901, 6.204, 13.902], [6.211, 9.452, 17.015], [2.865, 0.032, 17.199], [10.358, 10.404, 14.81], [3.75, 6.303, 18.367], [8.13, 10.464, 17.317], [1.46, 2.247, 18.282], [3.554, 1.844, 20.569], [6.332, 0.501, 21.605], [4.043, 8.485, 16.048], [1.2, 3.766, 19.041], [4.77, 0.09, 18.32], [9.805, 9.236, 11.463], [3.615, 5.841, 16.093], [7.891, 8.178, 14.197], [4.619, 4.224, 14.141], [6.317, 7.352, 15.165], [9.35, 4.017, 15.301], [0.978, 8.817, 19.161], [9.826, 8.811, 13.096], [5.691, 0.632, 13.972], [8.909, 6.48, 17.605], [0.992, 7.024, 16.387], [9.009, 8.723, 15.84], [9.556, 7.251, 20.866], [2.091, 4.007, 15.172], [2.6, 7.303, 14.695], [6.255, 1.615, 17.359], [6.741, 4.17, 16.851], [5.419, 3.162, 17.818], [0.056, 10.201, 17.022], [0.475, 4.547, 17.636], [10.477, 1.367, 13.297]]}, "structure_after_r2SCAN": {"cell_angstrom": [10.5, 10.5, 31.0], "elements": "Si O O O O O O Si O Si O O Si O Si Si O O O O O O O Si O Si Si Si O Si O O Si O Si O O O Si Si O O O O O O Si Si O O O O O O Si Si O O O O O Si Si O O O O Si O Si O Si O Hf Hf O Hf Hf Hf O O Hf Hf O O Hf Hf O Hf O O O O O O O Hf O Hf Hf O O O Hf O O O O O O Hf O O Hf O O O Hf O O O Hf O O O Hf O Hf O O O O O O O Hf Hf O Hf Hf O O O O O O O Lu Lu Lu O Ge Ge O Ge Lu Ge O Lu O O O O O Ge O O O O O Lu O O Ge O O O", "tags": "000101010101000101100110101010011100000101101001111000110010110010111110122221212221221211212122211112212211221111111222222112211121212112212111111111111111111111111111111111111", "positions_angstrom": [[4.192, 7.309, 6.572], [10.113, 2.678, 7.248], [5.676, 0.878, 5.45], [6.0, 2.939, 11.759], [7.445, 2.252, 6.956], [3.084, 4.687, 19.015], [2.158, 2.069, 6.727], [3.97, 7.418, 11.342], [2.629, 6.923, 6.345], [0.189, 2.581, 12.233], [1.363, 6.406, 8.673], [3.858, 7.12, 12.864], [7.486, 5.762, 8.907], [6.693, 7.176, 8.793], [5.198, 10.013, 6.269], [7.871, 0.43, 9.927], [8.448, 8.192, 6.706], [7.734, 5.164, 10.413], [4.822, 0.142, 14.942], [10.499, 6.681, 6.305], [5.989, 3.708, 5.582], [3.812, 2.385, 10.724], [2.585, 7.97, 10.624], [3.377, 1.341, 7.522], [6.374, 6.861, 17.536], [1.363, 6.176, 7.045], [0.456, 5.542, 12.632], [5.959, 2.256, 6.332], [8.784, 0.106, 11.263], [1.162, 3.162, 7.408], [6.44, 9.789, 7.29], [7.322, 4.489, 13.08], [1.294, 7.188, 10.095], [0.108, 8.4, 10.044], [8.837, 1.728, 7.553], [5.156, 6.067, 6.213], [8.263, 9.516, 9.109], [6.666, 4.734, 7.952], [5.213, 7.354, 9.41], [8.359, 4.589, 11.83], [4.788, 8.552, 5.666], [5.01, 0.612, 12.366], [4.522, 6.175, 10.324], [4.737, 2.256, 7.432], [6.332, 0.895, 10.158], [1.644, 3.34, 8.964], [6.424, 5.077, 6.358], [5.223, 1.663, 11.164], [6.795, 2.009, 14.087], [7.193, 9.544, 13.506], [9.226, 3.21, 11.661], [8.926, 6.031, 8.223], [8.643, 1.626, 9.16], [3.774, 10.405, 6.938], [4.046, 4.2, 15.479], [3.731, 9.611, 15.546], [4.245, 7.67, 8.17], [7.83, 5.786, 5.858], [5.109, 8.443, 10.638], [1.404, 4.589, 6.722], [0.884, 3.984, 12.686], [6.17, 7.814, 16.212], [8.938, 6.659, 6.713], [8.978, 0.225, 6.941], [9.311, 5.797, 12.462], [2.813, 1.052, 9.02], [0.978, 6.084, 11.203], [2.341, 2.25, 10.004], [1.131, 1.947, 11.015], [6.179, 3.365, 13.312], [2.432, 9.173, 14.71], [8.029, 9.513, 7.498], [6.806, 9.967, 19.577], [10.444, 1.188, 24.768], [5.197, 9.021, 23.667], [1.698, 7.582, 25.191], [6.946, 1.186, 24.768], [9.386, 2.188, 19.564], [10.444, 6.437, 24.767], [5.842, 4.503, 18.651], [3.446, 7.904, 23.374], [8.694, 9.024, 23.67], [3.446, 6.434, 24.764], [8.202, 3.842, 19.095], [1.692, 5.141, 25.134], [1.696, 3.77, 23.665], [10.422, 5.116, 21.132], [8.69, 5.144, 25.14], [1.743, 0.079, 18.355], [5.258, 8.753, 21.526], [8.697, 2.336, 25.194], [1.581, 9.052, 21.52], [6.946, 2.656, 23.379], [5.456, 6.157, 20.59], [8.697, 7.585, 25.195], [5.195, 7.582, 25.193], [8.694, 3.774, 23.668], [2.978, 2.753, 20.537], [6.482, 7.919, 20.133], [7.865, 5.422, 17.837], [8.355, 9.147, 21.398], [3.446, 2.654, 23.373], [5.194, 2.333, 25.193], [3.358, 8.647, 20.69], [8.691, -0.106, 25.143], [10.434, -0.066, 23.183], [10.907, 3.434, 19.91], [4.788, 8.305, 18.983], [1.698, 2.332, 25.192], [3.441, -0.07, 23.182], [3.577, 4.946, 21.068], [7.775, 6.314, 19.734], [5.457, 1.021, 21.496], [0.63, 4.93, 15.94], [4.42, 3.062, 16.55], [3.487, 0.072, 19.729], [8.705, 4.136, 21.552], [1.696, 9.02, 23.666], [10.444, 7.908, 23.379], [6.941, -0.067, 23.183], [1.692, -0.109, 25.136], [5.196, 3.771, 23.666], [3.442, 5.18, 23.181], [8.164, 1.482, 20.914], [8.936, 0.572, 15.305], [6.946, 6.434, 24.767], [6.94, 5.183, 23.181], [6.892, 4.638, 20.671], [10.581, 0.413, 19.591], [3.06, 6.773, 20.382], [5.196, -0.109, 25.138], [9.303, 8.609, 18.596], [6.947, 7.907, 23.379], [5.205, 1.914, 18.923], [10.433, 5.184, 23.182], [8.391, 2.397, 15.837], [10.31, 8.9, 20.458], [10.445, 2.658, 23.379], [3.446, 1.184, 24.766], [10.717, 7.895, 17.304], [5.195, 5.14, 25.137], [5.243, 3.781, 21.495], [9.185, 1.779, 17.633], [1.714, 4.558, 21.659], [0.87, 6.278, 13.982], [6.718, 9.258, 16.711], [3.382, -0.339, 17.015], [10.795, 10.226, 14.663], [4.312, 6.23, 18.266], [8.619, 10.174, 17.244], [2.197, 1.926, 18.053], [4.259, 1.61, 20.399], [7.063, 0.192, 21.276], [4.565, 8.172, 15.815], [1.925, 3.389, 18.892], [5.322, -0.086, 18.05], [9.996, 9.391, 11.311], [4.37, 5.671, 16.087], [8.436, 7.863, 13.984], [4.896, 3.916, 14.082], [6.9, 7.066, 15.022], [9.709, 3.707, 15.233], [1.477, 8.61, 18.935], [10.233, 8.865, 12.883], [6.083, 0.313, 13.746], [9.587, 6.09, 17.031], [1.677, 6.755, 16.544], [9.606, 8.456, 15.586], [10.38, 6.925, 20.512], [2.49, 4.421, 15.064], [2.937, 6.842, 14.762], [6.687, 1.471, 17.014], [7.152, 3.961, 16.538], [5.863, 3.006, 17.583], [0.544, 9.995, 16.838], [0.972, 4.105, 17.564], [10.657, 1.389, 13.274]]}, "run_times": ["melt and quench of 2 cells with the learned potential PET-MAD, 64 runs (177 atoms): 4,263 to 6,006 s each on 4 vCPUs (AMD EPYC).", "r²SCAN relaxation, 127 runs (177 atoms): 154 to 1,325 s each on 16 vCPUs (AMD EPYC, Intel Xeon).", "HSE06 single point, 4 runs (177 atoms): 616 to 988 s each on 16 vCPUs (AMD EPYC, Intel Xeon).", "r²SCAN relaxation (177 atoms): 655 s on 16 vCPUs (Intel Xeon)."]}